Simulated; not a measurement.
{"formula": "C13H16N4O7", "space_group": "P-1", "property": "relaxed structure and formation energy", "method": {"name": "r²SCAN+rVV10", "program": "dft", "known_error": "On molecular and organic crystals with hydrogen in our tests, none with a Hubbard U, it put 14 formation energies 0.1 eV per atom below their measured enthalpies, and made volumes 5% too small, on average. Its competing phases and elements may have used any of our builds. Put on one zero, their energies agreed within 0.13 meV per atom in nine of ten, but about one magnetic run in fifty ended in another state."}, "notes": ["The hull is built from a list of measured and predicted phases of these elements, in the same method. Most of those were relaxed by a learned potential and then loosely by DFT, which in a few left the potential's cell as it was.", "The formation energy leaves out zero-point energy, which matters with so much hydrogen, and in our tests those of compounds rich in N–H bonds lay 0.06 to 0.19 eV per atom below their measured enthalpies.", "The cohesive energy is relative to free atoms, and not to free molecules.", "An organic compound can lie far above the hull and still keep, since its bonds change only over high barriers.", "The groups are judged by their atoms' distances, and leave out bonds to metals.", "A label such as C1 counts that element's sites, in the structure's order.", "The formation energy is relative to graphite, H₂ molecules, O₂ molecules and N₂ molecules.", "Our list of phases has no other structure of this formula, so none was compared.", "In a crystal of molecules, the gap in r²SCAN+rVV10 was typically 35 to 45% narrower than by G₀W₀ in our tests."], "structure": {"cell": {"a": 6.59, "b": 7.768, "c": 14.313, "alpha": 83.39, "beta": 88.45, "gamma": 76.98}, "sites": [["C", "2i", 0.0408, 0.1564, 0.2449], ["C", "2i", 0.1371, 0.1449, 0.4045], ["C", "2i", 0.1425, 0.2348, 0.4839], ["C", "2i", 0.149, 0.365, 0.6598], ["C", "2i", 0.2036, 0.6719, 0.0222], ["C", "2i", 0.2109, 0.7673, 0.0978], ["C", "2i", 0.2266, 0.1316, 0.564], ["C", "2i", 0.2634, 0.3814, 0.9557], ["C", "2i", 0.2667, 0.4874, 0.0366], ["C", "2i", 0.282, 0.6755, 0.1838], ["C", "2i", 0.2961, 0.8794, 0.4813], ["C", "2i", 0.3463, 0.4902, 0.1907], ["C", "2i", 0.4366, 0.3871, 0.2817], ["H", "2i", -0.0179, 0.3916, 0.6458], ["H", "2i", 0.0379, 0.953, 0.7403], ["H", "2i", 0.0467, 0.7395, 0.8051], ["H", "2i", 0.0816, 0.3758, 0.4809], ["H", "2i", 0.1544, 0.7374, 0.9531], ["H", "2i", 0.1654, 0.9114, 0.089], ["H", "2i", 0.1993, 0.1084, 0.2204], ["H", "2i", 0.177, 0.3789, 0.7327], ["H", "2i", 0.2236, 0.4537, 0.6133], ["H", "2i", 0.2932, 0.7446, 0.2444], ["H", "2i", 0.3306, 0.1365, 0.9245], ["H", "2i", 0.3749, 0.8768, 0.6245], ["H", "2i", 0.3739, 0.6469, 0.4247], ["H", "2i", 0.4052, 0.9199, 0.8093], ["H", "2i", 0.4514, 0.6396, 0.5441], ["H", "2i", 0.4966, 0.8778, 0.9073], ["O", "2i", 0.0471, 0.2429, 0.3287], ["O", "2i", 0.2175, 0.4508, 0.8762], ["O", "2i", 0.2429, 0.1823, 0.6476], ["O", "2i", 0.3163, 0.2077, 0.9802], ["O", "2i", 0.3936, 0.9668, 0.8701], ["O", "2i", 0.418, 0.4697, 0.3531], ["O", "2i", 0.4741, 0.7748, 0.7182], ["N", "2i", 0.211, 0.9719, 0.4022], ["N", "2i", 0.3054, 0.9553, 0.5618], ["N", "2i", 0.3381, 0.3979, 0.1186], ["N", "2i", 0.3739, 0.7065, 0.4844]], "relaxed_in": "r²SCAN+rVV10", "before_relaxation": {"source": "a measured one from the Crystallography Open Database", "space_group": "P-1", "cell": {"a": 6.825, "b": 7.927, "c": 14.404, "alpha": 82.56, "beta": 88.13, "gamma": 75.08}, "sites": [["C", "2i", 0.0366, 0.169, 0.2491], ["C", "2i", 0.1347, 0.1477, 0.4083], ["C", "2i", 0.1404, 0.231, 0.4881], ["C", "2i", 0.1554, 0.3522, 0.6625], ["C", "2i", 0.2036, 0.6579, 0.0211], ["C", "2i", 0.2059, 0.7554, 0.0937], ["C", "2i", 0.2271, 0.1246, 0.5657], ["C", "2i", 0.2737, 0.3692, 0.959], ["C", "2i", 0.2739, 0.4766, 0.038], ["C", "2i", 0.2774, 0.6692, 0.1801], ["C", "2i", 0.2971, 0.882, 0.4822], ["C", "2i", 0.3479, 0.4868, 0.1906], ["C", "2i", 0.4354, 0.3896, 0.2836], ["H", "2i", 0.0128, 0.3813, 0.6491], ["H", "2i", 0.0281, 0.9255, 0.7372], ["H", "2i", 0.0389, 0.7449, 0.7985], ["H", "2i", 0.0881, 0.3515, 0.488], ["H", "2i", 0.1559, 0.7128, 0.9622], ["H", "2i", 0.1599, 0.8775, 0.0844], ["H", "2i", 0.172, 0.1238, 0.2273], ["H", "2i", 0.175, 0.3694, 0.7259], ["H", "2i", 0.2187, 0.4268, 0.6206], ["H", "2i", 0.2785, 0.7318, 0.2304], ["H", "2i", 0.3421, 0.1448, 0.9399], ["H", "2i", 0.3664, 0.885, 0.6115], ["H", "2i", 0.3724, 0.6624, 0.4334], ["H", "2i", 0.382, 0.992, 0.7953], ["H", "2i", 0.4334, 0.6489, 0.533], ["H", "2i", 0.4645, 0.8738, 0.8806], ["O", "2i", 0.0437, 0.2503, 0.3332], ["O", "2i", 0.2275, 0.4364, 0.8801], ["O", "2i", 0.2449, 0.1707, 0.65], ["O", "2i", 0.3302, 0.1976, 0.986], ["O", "2i", 0.3834, 0.9828, 0.8621], ["O", "2i", 0.4188, 0.4745, 0.3515], ["O", "2i", 0.4804, 0.7731, 0.7135], ["N", "2i", 0.2099, 0.9771, 0.404], ["N", "2i", 0.3083, 0.9511, 0.5628], ["N", "2i", 0.3479, 0.3902, 0.1207], ["N", "2i", 0.3769, 0.7113, 0.4829]]}}, "values": {"formation_energy_eV_per_atom": -0.43, "energy_above_hull_meV_per_atom": 194, "cohesive_energy_eV_per_atom": 4.85, "band_gap_eV": 3.35, "gap_is_direct": false, "least_direct_gap_eV": 3.4, "density_g_per_cm3": 1.59, "volume_Å3_per_atom": 8.86, "magnetic_order": "none", "covalent_groups_of_non_metals_per_formula_unit": {"C6H10N3O2": 1, "C7H4NO4": 1, "H2O": 1}, "dimensions_of_bonding": 0, "is_polar": false, "nearest_neighbours_Å": {"H–O": 0.97, "H–N": 1.02, "C–H": 1.07, "C–O": 1.22, "C–N": 1.32}, "neighbours": {"C1 and C4": "3 H at 1.09 Å and 1 O at 1.44 to 1.45 Å", "C2 and C7": "1 O at 1.32 Å, 1 N at 1.33 to 1.35 Å and 1 C at 1.37 to 1.41 Å", "C3, C5, C6 and C10": "1 H at 1.07 to 1.08 Å and 2 C at 1.37 to 1.41 Å (C–C–C 116 to 119°)", "C8 and C13": "2 O at 1.22 to 1.32 Å (124 to 125° apart) and 1 C at 1.50 to 1.51 Å", "C9 and C12": "1 N at 1.33 Å and 2 C at 1.39 to 1.51 Å", "C11": "3 N (1 at 1.32, 1 at 1.33 and 1 at 1.36 Å)", "H1, H2, H3, H4, H5, H6, H7, H8, H9 and H10": "1 C at 1.07 to 1.09 Å", "H11": "1 O at 1.01 Å, facing 1 O at 1.58 Å (O–H···O 157°)", "H12": "1 N at 1.08 Å, facing 1 O at 1.56 Å (N–H···O 176°)", "H13 and H15": "1 N at 1.02 to 1.03 Å, facing 1 O at 1.75 to 1.78 Å (N–H···O 157 to 179°)", "H14": "1 O at 0.98 Å, facing 1 O at 1.80 Å (O–H···O 162°)", "H16": "1 O at 0.97 Å, facing 1 O at 2.01 Å (O–H···O 153°)", "O1 and O3": "2 C at 1.32 to 1.45 Å (117 to 118° apart)", "O2, O6 and O7": "1 C at 1.22 to 1.26 Å", "O4": "1 H at 1.01 Å and 1 C at 1.32 Å", "O5": "2 H at 0.97 and 0.98 Å (102° apart)", "N1 and N3": "2 C at 1.33 Å (117 to 118° apart)", "N2": "1 H at 1.08 Å and 2 C at 1.35 and 1.36 Å (C–N–C 120°)", "N4": "2 H at 1.02 and 1.03 Å (122° apart) and 1 C at 1.32 Å"}, "lowest_mixture_of_other_formulas": [{"formula": "(NH4)4(CO3)(HCO3)2·H2O", "space_group": "Fmm2", "share_of_atoms": 0.463, "formation_energy_eV_per_atom": -0.915, "structure_is_from": "the Materials Project"}, {"formula": "NH4CH2O2N", "space_group": "Ibam", "share_of_atoms": 0.275, "formation_energy_eV_per_atom": -0.731, "structure_is_from": "the Materials Project"}, {"formula": "C", "share_of_atoms": 0.263}], "energy_above_that_mixture_meV_per_atom": 194}, "measured": ["The calculation began from the structure of COD 2015962 (Acta Crystallographica C, 2007, doi:10.1107/S0108270107005677)."], "notes_on_the_results": {"notes": ["DFT reaches this structure both by itself and after a learned potential has taken the relaxation's first steps. No distortion of lower symmetry was looked for, except any that an order of spins or orbitals brings, so the crystal may be unstable against one.", "Its volume ends 5% smaller than in the measured structure from which it began. The calculation leaves out thermal and zero-point expansion.", "The strongest bonds, judged by their lengths, form separate C₆H₁₀O₂N₃, C₇H₄O₄N and H₂O groups, and the shortest contact between those is H–O at 1.56 Å. Between atoms other than H it is O–O at 2.54 Å.", "No moments survive from a start with parallel spins.", "The band gap is indirect, from a point near k = (−0.08, 0.17, 0.08) to the zone-boundary point k = (0.5, 0.5, 0). The least direct gap lies at a point near k = (0.22, −0.13, 0.36). Here k is in the reciprocal axes of the conventional cell."]}, "run_times": {"relaxation_and_ground_state": ["The learned potential PET-MAD, first guess at the structure, which DFT may not use (80 atoms): 89 s on 4 vCPUs (AMD EPYC).", "r²SCAN+rVV10 single point, 2 runs (80 atoms, 18 k-points, spin-polarised): 14 to 36 s each on 16 vCPUs.", "r²SCAN+rVV10 relaxation, 4 runs (80 atoms): from 11 s (18 k-points, 2 steps) to 5.0 min (18 k-points, 16 steps) on 16 vCPUs, summing to 6.3 min.", "r²SCAN+rVV10 single point with band energies, 2 runs (80 atoms, 18 k-points): 43 s (bands at 52 k-points) and 2.6 min (bands at 71 k-points) on 16 vCPUs (Intel Xeon).", "Together these used 2.9 vCPU-hours."]}}